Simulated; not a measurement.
{"material": "amorphous SiO₂/largely crystalline HfO₂ with an oxide layer of 75% Ag and 25% Sr", "family": "dipole layers between amorphous silica and largely crystalline hafnia", "design": {"dopant": "Ag", "codopant": "Sr", "share": 25}, "added_cations_1e14_per_cm2": {"Ag": 5.44, "Sr": 1.81}, "method": "Learned potentials made this structure. NEP89 quenched the two films, and PET-MAD relaxed them, and then, with every mass set to 25 u, melted the middle of the stack at 5000 K, held it at 3200 K for 4.5 ps, cooled it to 1400 K in 9 ps and then to 100 K, and relaxed it. r²SCAN at 500 eV (PAW, Γ point, dipole correction) then relaxed it for up to 12 steps, towards 0.12 eV/Å. Atoms tagged 0 stayed where the potentials put them, and those tagged 2 moved as one body. The undoped stacks' and crystalline oxides' values were calculated beforehand in the DFT code, with the same PAW files. A threshold shift is the vacuum step of a blank, which is the same stack with a layer of HfO₂, less this stack's.", "check_against_measurements": "This method missed its check: for six elements, differences between mean shifts were 0.32 V off, where 0.25 was allowed and predicting no change gives 0.44. That supports a large change's direction, and not its size. The other quantities are unchecked. No measured shift was compared for Ag. Measured with Sr alone, in other stacks: the most negative of five caps of unknown dose (Kirsch et al., Applied Physics Letters, 2008), whose shifts were 0.25 to 0.6 V in size (Sivasubramani et al., VLSI Symposium 2007).", "limits": "There is no silicon channel, gate metal or fixed charge, and the layer was put at the interface by hand. The potentials have no explicit long-range electrostatics. PET-MAD's energies favour large dipoles more than r²SCAN's do, so it probably exaggerates differences between layers. The slab's free faces can set its gap. The melt's height is fixed by an assumed volume for each oxide, which the added thickness mostly repeats.", "note": "This is one small glass. Its step scatters from glass to glass by 0.6 to 1.2 V, depending on the layer, so only the mean of many is a prediction. A state's shares are as the DFT code divides it among the atoms, and another division would give other shares.", "zero_of_the_shifts": "The blank only adds HfO₂ to HfO₂, which should shift nothing, yet its vacuum step lies 0.26 ± 0.05 V from that of the stack with no layer, for an unknown cause. So the zero of these shifts is unsure by about that much, and those from the blank were mostly more negative than the measured ones.", "threshold_shift_of_all_cells_V": {"mean": -1.051, "standard_error": 0.075, "cells": 123, "mean_from_the_stack_with_no_layer": -0.787}, "r2SCAN": {"vacuum_step_hafnia_less_silica_eV": 0.254, "slab_gap_eV": 1.898, "highest_filled_state_shares": {"O": 0.46, "Si": 0.01, "Hf": 0.02, "Ag": 0.51, "Sr": 0.0}, "lowest_empty_state_shares": {"O": 0.52, "Si": 0.1, "Hf": 0.02, "Ag": 0.34, "Sr": 0.02}, "threshold_shift_V": -1.252, "largest_force_left_eV_per_angstrom": 1.39, "dopants": {"Ag": {"effective_coordination_number": 3.2, "oxygen_bond_angstrom": 2.308, "share_of_its_oxygens_on_Si": 0.65, "share_of_its_oxygens_on_Hf": 0.47}, "Sr": {"effective_coordination_number": 4.82, "oxygen_bond_angstrom": 2.49, "share_of_its_oxygens_on_Si": 0.18, "share_of_its_oxygens_on_Hf": 0.91}}, "Si_O_Si_bridges": 46, "oxygens_on_one_Si": 5, "O_O_bonds": 0}, "structure_from_the_learned_potentials": {"cell_angstrom": [10.5, 10.5, 29.0], "elements": "O O Si Si Si Si O Si O O O Si O O O O O O O O Si Si Si Si O O O O O O O Si O O O O O O Si O Si O O O Si Si Si Si O O Si Si Si O O O Si O O O O O O Si Si Si O O O O O O Hf O O O Hf O Hf O O Hf Hf O Hf O O O O Hf O Hf Hf O O O O O O O O O O O O O O O O Hf O O Hf Hf O Hf O O O O Hf Hf Hf O Hf Hf Hf Hf O O O O O O Hf O O O O Hf Hf O O Hf Ag O Ag Sr Ag O O O O Ag Sr Ag Ag", "tags": "0100001111100111010100100100001000100110110110111110111110110001001100001121112222212221222111221122212121111112122221121212122112112221121121211111111111111", "positions_angstrom": [[1.488, 1.186, 7.08], [3.634, 1.438, 10.038], [5.208, 3.607, 6.424], [2.001, 6.512, 8.645], [0.108, 1.765, 7.775], [2.524, 10.424, 6.854], [9.941, 2.834, 11.397], [7.365, 9.863, 15.537], [3.265, 3.183, 11.827], [3.933, 0.449, 12.416], [6.928, 2.191, 12.237], [10.142, 4.735, 8.074], [2.964, 9.984, 8.373], [9.621, 8.074, 10.204], [4.718, 9.57, 10.338], [8.789, 9.627, 16.299], [0.076, 7.246, 5.281], [8.479, 7.462, 12.428], [6.92, 10.474, 6.293], [5.738, 8.73, 12.629], [5.449, 0.636, 6.627], [6.545, 5.991, 6.566], [3.994, 4.64, 11.644], [3.738, 6.014, 6.289], [5.057, 3.62, 8.041], [6.54, 3.748, 10.109], [7.717, 6.801, 5.81], [5.443, 2.107, 5.947], [2.614, 6.814, 5.457], [1.752, 9.341, 5.922], [2.191, 7.169, 10.1], [5.653, 4.68, 9.104], [9.348, 0.839, 7.265], [1.266, 7.563, 7.649], [7.599, 9.498, 11.153], [9.539, 5.99, 7.254], [3.376, 6.123, 7.874], [3.2, 8.431, 12.23], [9.357, 4.309, 10.965], [9.103, 8.836, 6.396], [4.432, 9.44, 11.945], [0.564, 1.912, 9.291], [10.342, 3.314, 7.294], [6.227, 9.031, 16.362], [6.707, 3.693, 11.773], [9.23, 7.217, 6.21], [3.072, 1.593, 11.568], [7.383, 8.72, 12.587], [4.426, 5.121, 10.127], [9.171, 4.375, 9.352], [0.144, 1.5, 10.77], [4.172, 0.146, 9.252], [2.292, 7.201, 11.712], [8.074, 4.559, 11.921], [10.223, 5.639, 11.317], [0.783, 7.623, 12.321], [9.856, 7.191, 11.576], [7.96, 9.428, 8.49], [1.487, 1.161, 11.622], [9.667, 0.214, 10.45], [6.523, 4.466, 5.998], [3.907, 4.44, 5.861], [3.986, 0.092, 6.107], [8.74, 9.433, 9.984], [1.427, 7.761, 6.032], [8.323, 10.082, 7.063], [5.427, 4.496, 12.422], [2.971, 5.795, 12.203], [5.176, 6.732, 6.099], [1.083, 5.178, 8.685], [6.45, 5.825, 8.217], [5.37, 0.556, 8.246], [7.469, 1.904, 19.535], [7.306, 5.877, 17.974], [7.497, 4.333, 21.897], [0.533, 8.64, 17.842], [5.596, 9.808, 18.293], [7.46, 0.283, 18.221], [7.498, 8.114, 23.276], [0.502, 6.867, 21.695], [3.997, 4.339, 21.907], [5.748, 5.45, 22.18], [3.995, 8.117, 23.282], [5.918, 8.231, 19.505], [5.748, 0.205, 22.189], [0.497, 4.338, 21.906], [9.247, 1.568, 23.669], [0.434, 0.701, 17.992], [2.246, 1.573, 23.676], [3.997, 2.869, 23.3], [5.747, 1.57, 23.666], [0.472, 7.104, 19.457], [7.52, 6.891, 19.631], [2.193, 3.068, 19.879], [2.247, 9.265, 23.713], [2.247, 4.017, 23.719], [5.69, 4.772, 16.145], [2.241, 0.481, 19.965], [9.244, 4.013, 23.718], [0.5, 9.592, 21.896], [3.99, 1.62, 21.713], [5.656, 0.473, 20.046], [2.246, 6.823, 23.66], [5.74, 3.015, 19.866], [7.496, 1.615, 21.711], [9.286, 5.794, 20.043], [0.977, 3.156, 17.522], [7.235, 3.094, 17.885], [2.612, 2.453, 14.844], [5.719, 4.464, 18.268], [6.736, 0.788, 15.184], [3.985, 6.868, 21.696], [9.358, 9.881, 18.283], [0.499, 8.115, 23.281], [5.749, 9.261, 23.708], [2.247, 0.211, 22.194], [7.497, 9.588, 21.89], [3.939, 5.821, 18.094], [9.347, 0.429, 20.061], [3.996, 9.592, 21.896], [2.262, 9.751, 18.261], [0.497, 2.868, 23.301], [4.002, 1.93, 19.604], [9.248, 6.818, 23.648], [0.492, 1.941, 19.614], [9.247, 5.449, 22.18], [2.247, 5.455, 22.185], [3.973, 7.169, 19.555], [3.965, 3.305, 18.05], [5.75, 4.015, 23.719], [5.712, 5.71, 20.047], [4.037, 0.618, 18.027], [5.745, 6.821, 23.647], [0.499, 1.62, 21.714], [7.497, 2.866, 23.297], [2.253, 5.745, 20.082], [9.277, 2.919, 19.582], [9.246, 9.258, 23.706], [10.369, 1.156, 14.887], [1.309, 1.692, 16.061], [9.249, 0.205, 22.189], [2.181, 8.241, 19.753], [7.496, 6.862, 21.692], [2.317, 4.53, 18.43], [4.399, 1.041, 15.425], [2.112, 10.333, 16.209], [4.018, 3.866, 15.322], [0.302, 9.227, 15.093], [5.892, 6.894, 16.176], [7.846, 9.261, 14.02], [9.04, 8.212, 19.319], [0.777, 5.85, 17.96], [3.921, 8.59, 18.014], [6.764, 1.205, 10.206], [9.265, 4.461, 17.751], [8.63, 1.734, 13.737], [6.604, 2.879, 15.59]]}, "structure_after_r2SCAN": {"cell_angstrom": [10.5, 10.5, 29.0], "elements": "O O Si Si Si Si O Si O O O Si O O O O O O O O Si Si Si Si O O O O O O O Si O O O O O O Si O Si O O O Si Si Si Si O O Si Si Si O O O Si O O O O O O Si Si Si O O O O O O Hf O O O Hf O Hf O O Hf Hf O Hf O O O O Hf O Hf Hf O O O O O O O O O O O O O O O O Hf O O Hf Hf O Hf O O O O Hf Hf Hf O Hf Hf Hf Hf O O O O O O Hf O O O O Hf Hf O O Hf Ag O Ag Sr Ag O O O O Ag Sr Ag Ag", "tags": "0100001111100111010100100100001000100110110110111110111110110001001100001121112222212221222111221122212121111112122221121212122112112221121121211111111111111", "positions_angstrom": [[1.488, 1.186, 7.08], [3.67, 1.307, 10.228], [5.208, 3.607, 6.424], [2.001, 6.512, 8.645], [0.108, 1.765, 7.775], [2.524, 10.424, 6.854], [10.001, 2.823, 11.375], [7.614, 9.826, 15.143], [3.338, 3.248, 11.558], [4.104, 0.296, 12.42], [6.845, 2.319, 12.341], [10.142, 4.735, 8.074], [2.964, 9.984, 8.373], [9.698, 8.082, 10.132], [4.721, 9.449, 10.246], [9.096, 9.695, 15.785], [0.076, 7.246, 5.281], [8.398, 7.236, 12.182], [6.92, 10.474, 6.293], [5.726, 8.496, 12.506], [5.449, 0.636, 6.627], [6.545, 5.991, 6.566], [4.001, 4.696, 11.544], [3.738, 6.014, 6.289], [5.057, 3.62, 8.041], [6.537, 3.773, 10.109], [7.717, 6.801, 5.81], [5.443, 2.107, 5.947], [2.614, 6.814, 5.457], [1.752, 9.341, 5.922], [2.158, 7.19, 10.08], [5.653, 4.68, 9.104], [9.348, 0.839, 7.265], [1.266, 7.563, 7.649], [7.548, 9.36, 11.011], [9.539, 5.99, 7.254], [3.376, 6.123, 7.874], [3.155, 8.41, 12.205], [9.382, 4.267, 10.93], [9.103, 8.836, 6.396], [4.453, 9.318, 11.857], [0.545, 1.882, 9.282], [10.342, 3.314, 7.294], [6.533, 8.972, 15.996], [6.696, 3.785, 11.761], [9.23, 7.217, 6.21], [3.082, 1.606, 11.878], [7.352, 8.505, 12.384], [4.458, 5.25, 10.064], [9.155, 4.348, 9.322], [0.182, 1.452, 10.772], [4.172, 0.146, 9.252], [2.258, 7.185, 11.686], [8.121, 4.549, 11.896], [10.289, 5.587, 11.22], [0.739, 7.576, 12.289], [9.859, 7.121, 11.464], [7.96, 9.428, 8.49], [1.504, 1.036, 11.563], [9.62, 0.211, 10.473], [6.523, 4.466, 5.998], [3.907, 4.44, 5.861], [3.986, 0.092, 6.107], [8.765, 9.418, 9.946], [1.427, 7.761, 6.032], [8.323, 10.082, 7.063], [5.434, 4.647, 12.346], [2.935, 5.789, 12.156], [5.176, 6.732, 6.099], [1.083, 5.178, 8.685], [6.45, 5.825, 8.217], [5.37, 0.556, 8.246], [7.716, 2.056, 18.927], [7.53, 6.004, 17.33], [7.735, 4.496, 21.3], [0.81, 8.802, 17.262], [5.863, 9.909, 17.8], [7.724, 0.413, 17.648], [7.735, 8.277, 22.679], [0.74, 7.031, 21.098], [4.235, 4.502, 21.31], [5.986, 5.613, 21.583], [4.233, 8.28, 22.685], [6.162, 8.358, 18.982], [5.985, 0.369, 21.592], [0.735, 4.501, 21.309], [9.485, 1.732, 23.072], [0.739, 0.917, 17.346], [2.484, 1.736, 23.079], [4.235, 3.032, 22.703], [5.985, 1.734, 23.07], [0.708, 7.226, 18.871], [7.762, 7.005, 19.016], [2.346, 3.213, 19.104], [2.485, 9.429, 23.116], [2.485, 4.181, 23.122], [5.694, 4.717, 15.535], [2.484, 0.63, 19.408], [9.481, 4.177, 23.121], [0.738, 9.755, 21.3], [4.227, 1.783, 21.116], [5.914, 0.648, 19.464], [2.484, 6.986, 23.063], [5.98, 3.167, 19.242], [7.734, 1.779, 21.114], [9.518, 5.932, 19.433], [1.479, 3.463, 16.342], [7.49, 3.226, 17.276], [2.924, 1.988, 13.572], [5.96, 4.584, 17.634], [6.95, 0.728, 14.783], [4.223, 7.031, 21.099], [9.643, 10.038, 17.716], [0.737, 8.279, 22.684], [5.987, 9.424, 23.111], [2.485, 0.374, 21.597], [7.735, 9.751, 21.293], [4.169, 5.973, 17.44], [9.602, 0.582, 19.474], [4.233, 9.756, 21.3], [2.531, 9.893, 17.733], [0.735, 3.032, 22.704], [4.239, 2.091, 19.002], [9.486, 6.982, 23.051], [0.717, 2.031, 19.075], [9.485, 5.612, 21.583], [2.485, 5.619, 21.588], [4.21, 7.275, 18.968], [4.211, 3.422, 17.431], [5.988, 4.178, 23.122], [5.94, 5.846, 19.427], [4.288, 0.737, 17.477], [5.983, 6.984, 23.05], [0.737, 1.784, 21.117], [7.735, 3.03, 22.7], [2.5, 5.872, 19.442], [9.565, 3.056, 18.872], [9.484, 9.422, 23.109], [10.69, 1.131, 14.318], [1.696, 1.764, 15.274], [9.486, 0.368, 21.592], [2.417, 8.381, 19.176], [7.733, 7.025, 21.096], [2.567, 4.692, 17.702], [4.69, 0.698, 15.046], [2.472, 10.433, 15.629], [4.125, 3.526, 14.632], [0.653, 9.177, 14.671], [5.901, 6.889, 15.537], [8.003, 9.16, 13.674], [9.274, 8.351, 18.696], [0.987, 5.993, 17.348], [4.177, 8.723, 17.468], [6.487, 0.992, 10.673], [9.517, 4.58, 17.034], [8.795, 1.748, 13.56], [6.726, 2.845, 15.087]]}, "run_times": ["melt and quench of 2 cells with the learned potential PET-MAD, 64 runs (157 atoms): 2,708 to 5,599 s each on 4 vCPUs (AMD EPYC, Intel Xeon).", "r²SCAN relaxation, 125 runs (157 atoms): 108 to 845 s each on 16 vCPUs (AMD EPYC, Intel Xeon).", "HSE06 single point, 4 runs (157 atoms): 424 to 968 s each on 16 vCPUs (AMD EPYC, Intel Xeon)."]}